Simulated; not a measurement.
{"formula": "CeLuSe2", "space_group": "R-3m", "property": "band gap", "method": {"name": "HSE06, without phonons or spin–orbit coupling", "program": "dft", "known_error": "In our tests HSE06 left no gap in two magnets that are measured to have one of about 1 eV or more."}, "notes": ["The calculation keeps the crystal's symmetry, so it could miss a gap that needs orbitals or charges to order, or atoms to pair.", "The remaining notes are on the crystal's structure and ground state.", "r²SCAN leaves the 4f electron of trivalent Ce at the Fermi level, which can make an insulator a metal. A partly filled 4f shell has several states in r²SCAN, and a calculation can end in one that is up to 0.1 eV per atom above the lowest.", "r²SCAN can give a metal moments that are too large, or that the real one lacks, and can choose the wrong order."], "caution": "The crystal's structure or ground state is in some doubt; see the notes after the results.", "structure": {"cell": {"a": 4.037, "c": 20.953}, "sites": [["Ce", "3a", 0, 0, 0], ["Lu", "3b", 0, 0, 0.5], ["Se", "6c", 0, 0, 0.2414]], "relaxed_in": "r²SCAN", "starting_structure": "a calculated one from the Alexandria database"}, "values": {"band_gap_eV": 0.0}, "ground_state": {"method": "r²SCAN", "program": "dft", "energy_above_hull_meV_per_atom": 0, "band_gap_eV": 0.0, "magnetic_order": "antiferromagnetic", "kind_of_order_is_decided_in_this_method": false}, "notes_on_the_results": {"notes": ["The remaining notes are on the crystal's structure and ground state.", "The magnetic order is undecided, since the lowest states are too close to rank with confidence.", "A distortion to a lower symmetry strains the crystal by up to 0.5%, which is averaged out in the structure that is given."]}, "run_times": {"this_property": ["HSE06 single point with band energies (8 atoms, 98 k-points, bands at 11 k-points, spin-polarised): 37 min on 16 vCPUs (Intel Xeon).", "PBEsol+U single point, 2 runs (8 atoms, 15 k-points, spin-polarised): 20 s to 1.8 min each on 4 vCPUs (Intel Xeon).", "PBEsol+U search for the lowest filling of the orbitals (8 atoms, 15 k-points, spin-polarised, light settings): 34 s on 4 vCPUs (Intel Xeon).", "HSE06 single point with band energies, with its SCF unconverged, 2 runs (8 atoms, 98 k-points, bands at 11 k-points, spin-polarised): 15 to 21 min each on 16 vCPUs (Intel Xeon).", "Together these used 20 vCPU-hours."]}}